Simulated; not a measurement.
{"formula": "Tl2SrNpSe4", "space_group": "P2/m", "property": "altermagnetism and spin splitting", "method": {"name": "r²SCAN+rVV10", "program": "dft", "known_error": "Its classing of a given order agreed with a second analysis for all 137 antiferromagnets in our tests, so it is as sure as the calculated order and structure."}, "notes": ["The values leave out spin–orbit coupling.", "The remaining notes are on the crystal's structure and ground state.", "A partly filled 5f shell has several states in r²SCAN, and a calculation can end in one that is up to 0.1 eV per atom above the lowest, with another gap and another ranking of the magnetic orders.", "The moments on neptunium are the spins alone, without the orbital moment, which opposes the spin and is usually as large or larger. The real moments on neptunium, and their order, may be quite different, or they may vanish.", "r²SCAN puts the filled 5f levels of neptunium too high and the empty ones too low, so the real gap may be much wider than r²SCAN's.", "r²SCAN+rVV10 can choose the wrong magnetic order, or give one to a crystal that really has none."], "caution": "The crystal's structure or ground state is in some doubt; see the notes after the results.", "values": {"is_altermagnet": false, "largest_spin_moment_within_a_sphere_μB": 3.09}, "structure": {"cell": {"a": 7.461, "b": 4.293, "c": 7.994, "beta": 107.8}, "sites": [["Tl", "1a", 0, 0, 0], ["Tl", "1e", 0.5, 0.5, 0], ["Sr", "1f", 0, 0.5, 0.5], ["Np", "1g", 0.5, 0, 0.5], ["Se", "2m", 0.265, 0, 0.713], ["Se", "2n", 0.2831, 0.5, 0.291]], "relaxed_in": "r²SCAN+rVV10", "starting_structure": "a calculated one from the Alexandria database"}, "ground_state": {"method": "r²SCAN+rVV10", "program": "dft", "energy_above_hull_meV_per_atom": 26, "magnetic_order": "antiferromagnetic"}, "notes_on_the_results": {"notes": ["In the calculated order, spins are parallel out to 7.46 Å, and opposed in all of the Np–Np pairs at 7.99 Å and in none at 8.59 Å. The real crystal's pattern can be another.", "It isn't an altermagnet, since a translation takes one spin's atoms to the other's, which makes the two spins' bands the same at every k-point. None of the orders that were searched is one.", "The remaining notes are on the crystal's structure and ground state.", "In rougher runs, whose k-points may differ, another magnetic order lies only 0.9 meV per Np above the one that is given, and has a gap in r²SCAN+rVV10 that is about 0.3 eV wider."]}}